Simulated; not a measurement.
{"formula": "Na2Mn2VTe6", "space_group": "C2/m", "property": "orbital make-up of the electronic states", "method": {"name": "r²SCAN+rVV10, with Löwdin's projections of the states", "program": "our DFT code", "known_error": "In our tests on 61 crystals, our DFT code and VASP agreed within 0.05 eV on a centre and 1 point on a share nine times in ten, but another choice of orbitals often changes a share by 10 to 60% of itself, and typically moves a centre by 0.1 eV, or by 0.3 for an early metal's d and 0.7 for a metal's p."}, "notes": ["Our DFT code projects the states on free atoms' orbitals, made orthogonal by Löwdin's method, and our own script averages over energy, so counts and shares are approximate.", "A shell's centre is the mean energy of the middle 80% of its filled states, over all its element's atoms, and its marks are the means around their 10% and 90% points. Its count includes its share of the bonds, so a formally empty shell has one too.", "Energies are from the Fermi level, and states are counted down to −12 eV, or −17 for V 3d, Te 5s and Te 5p. A shell may have gaps between its marks, so its centre is a mean and needn't be a level. Weight in a distant band can pull a mark far out, and the centre too.", "Densities of states are of both spins, and are converged to about 5%, except beside narrow peaks and in dips. Those at the Fermi level are averaged over about 0.1 eV, so beside a steep edge they take in its tail.", "The rest of the states lies in shells that aren't named, such as most elements' outer s, or in no orbital, as between the atoms. Most metals' empty p shells aren't projected on, so their neighbours' counts and shares take in part of that weight.", "These states are calculated without spin–orbit coupling, which would split Te 5p.", "The remaining notes are on the crystal's structure and ground state.", "r²SCAN+rVV10 can give a metal moments that are too large, or that the real one lacks, and can choose the wrong order."], "structure": {"cell": {"a": 6.909, "b": 11.896, "c": 7.807, "beta": 107.69}, "sites": [["Na", "4g", 0, 0.1681, 0], ["Mn", "4h", 0, 0.3326, 0.5], ["V", "2c", 0, 0, 0.5], ["Te", "4i", 0.266, 0, 0.293], ["Te", "8j", 0.2373, 0.1663, 0.7053]], "relaxed_in": "r²SCAN+rVV10", "starting_structure": "a calculated one from the Alexandria database"}, "values": {"filled_shells": {"Mn 3d": {"electrons_per_atom": 5.4, "centre_eV": -3.59, "lower_mark_eV": -4.6, "upper_mark_eV": -1.9}, "V 3d": {"electrons_per_atom": 3.8, "centre_eV": -1.42, "lower_mark_eV": -3.7, "upper_mark_eV": -0.4}, "Te 5s": {"electrons_per_atom": 1.8, "centre_eV": -11.16, "lower_mark_eV": -12.0, "upper_mark_eV": -9.2}, "Te 5p": {"electrons_per_atom": 4.7, "centre_eV": -2.73, "lower_mark_eV": -4.6, "upper_mark_eV": -1.0}}, "states_at_the_fermi_level_per_eV_per_atom": 0.41, "mean_states_per_eV_per_atom_in_ranges_from_the_fermi_level": {"−1.5 to 0 eV": 0.48, "−0.3 to 0 eV": 0.32, "0 to 0.3 eV": 0.5, "0 to 1.5 eV": 0.39}, "shares_at_the_fermi_level_percent": {"Te 5p": 59, "V 3d": 25, "Mn 3d": 10, "Te 5s": 1, "the rest": 4}, "states_at_the_fermi_level_per_eV_per_atom_of_its_element": {"Mn 3d": 0.22, "V 3d": 1.16, "Te 5s": 0.01, "Te 5p": 0.45}}, "ground_state": {"method": "r²SCAN+rVV10", "program": "our DFT code", "energy_above_hull_meV_per_atom": 47, "magnetic_order": "ferromagnetic"}, "notes_on_the_results": {"notes": ["Within 1.5 eV of the Fermi level the density of states, per eV and atom and averaged over about 0.1 eV, is highest (0.78) at −0.60 eV. Within 1.5 eV of the Fermi level it is lowest (0.075) at +0.90 eV."]}, "run_times": {"this_property": ["Our DFT code, r²SCAN+rVV10 single point with density of states (11 atoms, 180 k-points, 1,296-point k-mesh for the density of states, spin-polarised): 3.0 min on 16 vCPUs (Intel Xeon)."]}}